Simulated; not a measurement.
{"formula": "SrCaLa2Te4", "space_group": "P2/m", "property": "relaxed structure and formation energy", "method": {"name": "r²SCAN+rVV10", "program": "dft"}, "notes": ["A learned potential took the relaxation's first steps, and DFT finished it. No distortion of lower symmetry was looked for, except any that an order of spins or orbitals brings, so the crystal may be unstable against one.", "The values with spin–orbit coupling rest on a further run, with no atom moved. All the others leave it out.", "The hull is built from a list of measured and predicted phases of these elements, in the same method. Most of those were relaxed by a learned potential and then loosely by DFT, which in a few left the potential's cell as it was.", "The states at the Fermi level are averaged over about 0.1 eV.", "A label such as La1 counts that element's sites, in the structure's order.", "Our list of phases has no other structure of this formula, so none was compared."], "values": {"formation_energy_eV_per_atom": -1.867, "energy_above_hull_meV_per_atom": 46, "cohesive_energy_eV_per_atom": 4.7, "band_gap_eV": 0.0, "states_at_fermi_level_per_eV_per_atom": 0.47, "unenhanced_sommerfeld_coefficient_mJ_per_K2_per_mol_of_atoms": 1.11, "density_g_per_cm3": 5.61, "volume_Å3_per_atom": 33.89, "magnetic_order": "none", "formation_energy_with_spin_orbit_eV_per_atom": -1.859, "band_gap_with_spin_orbit_eV": 0.0, "states_at_fermi_level_with_spin_orbit_per_eV_per_atom": 0.47, "dimensions_of_bonding": 3, "is_polar": false, "nearest_neighbours_Å": {"Ca–Te": 3.19, "La–Te": 3.23, "Sr–Te": 3.25}, "neighbours": {"Sr": "6 Te at 3.25 Å [SrTe₆ octahedron]", "Ca": "6 Te at 3.19 Å [CaTe₆ octahedron]", "La1": "6 Te at 3.28 Å [LaTe₆ octahedron]", "La2": "6 Te at 3.23 Å [LaTe₆ octahedron]", "Te1": "2 Ca at 3.19 Å, 3 La (1 at 3.23 and 2 at 3.28 Å) and 1 Sr at 3.25 Å", "Te2": "1 Ca at 3.19 Å, 3 La (2 at 3.23 and 1 at 3.28 Å) and 2 Sr at 3.25 Å"}, "lowest_mixture_of_other_formulas": [{"formula": "LaTe", "space_group": "Fm-3m", "share_of_atoms": 0.5, "formation_energy_eV_per_atom": -1.842, "structure_is_from": "the Materials Project"}, {"formula": "CaTe", "space_group": "Fm-3m", "share_of_atoms": 0.25, "formation_energy_eV_per_atom": -1.927, "structure_is_from": "the Materials Project"}, {"formula": "SrTe", "space_group": "Fm-3m", "share_of_atoms": 0.25, "formation_energy_eV_per_atom": -2.04, "structure_is_from": "the Materials Project"}], "energy_above_that_mixture_meV_per_atom": 46}, "structure": {"cell": {"a": 7.866, "b": 4.539, "c": 8.034, "beta": 109.02}, "sites": [["Sr", "1a", 0, 0, 0], ["Ca", "1e", 0.5, 0.5, 0], ["La", "1f", 0, 0.5, 0.5], ["La", "1g", 0.5, 0, 0.5], ["Te", "2m", 0.2575, 0, 0.756], ["Te", "2n", 0.255, 0.5, 0.2483]], "relaxed_in": "r²SCAN+rVV10", "before_relaxation": {"source": "a calculated one from the Alexandria database", "space_group": "P2/m", "cell": {"a": 7.915, "b": 4.569, "c": 8.066, "beta": 109.09}, "sites": [["Sr", "1a", 0, 0, 0], ["Ca", "1e", 0.5, 0.5, 0], ["La", "1f", 0, 0.5, 0.5], ["La", "1g", 0.5, 0, 0.5], ["Te", "2m", 0.257, 0, 0.7543], ["Te", "2n", 0.2554, 0.5, 0.2498]]}}, "notes_on_the_results": {"notes": ["Through its 6 Te, Sr shares edges with 2 Sr, 4 Ca and 6 La, and corners with 6 La. Through its 6 Te, Ca shares edges with 4 Sr, 2 Ca and 6 La, and corners with 6 La. Through its 6 Te, La1 shares edges with 4 Sr, 2 Ca and 6 La, and corners with 6 Ca. Through its 6 Te, La2 shares edges with 2 Sr, 4 Ca and 6 La, and corners with 6 Sr.", "The formation energy is relative to fcc Sr (ferromagnetic in r²SCAN+rVV10, unlike the real metal; the moments lower that metal by about 8 meV per Sr atom), fcc Ca, double hcp La and trigonal Te.", "No lower state came from starting with parallel or opposed spins."], "on_the_method": {"known_error": "On compounds with a large volume per atom in our tests, it missed measured formation enthalpies by 0.06 eV per atom and volumes by 1.7% on average. Its competing phases and elements may have used any of our builds. Put on one zero, their energies agreed within 0.13 meV per atom in nine of ten, but about one magnetic run in fifty ended in another state."}}, "run_times": {"relaxation_and_ground_state": ["The learned potential PET-MAD, first guess at the structure, which DFT may not use (8 atoms): 11 s on 4 vCPUs (AMD EPYC).", "r²SCAN+rVV10 single point, 5 runs (8 atoms): from 14 s (120 k-points, light settings) to 24 s (32 k-points, spin-polarised) on 4 vCPUs (AMD EPYC), summing to 87 s.", "r²SCAN+rVV10 single point, 9 runs: from 7 s (8 atoms, 120 k-points, spin-polarised, light settings) to 23 s (16 atoms, 60 k-points, spin-polarised, light settings) on 16 vCPUs (AMD EPYC), summing to 2.0 min.", "r²SCAN+rVV10 relaxation (8 atoms, 128 k-points, 4 steps): 12 s on 16 vCPUs (AMD EPYC).", "r²SCAN+rVV10 single point with band energies (8 atoms, 168 k-points, bands at 252 k-points): 14 s on 16 vCPUs (AMD EPYC).", "r²SCAN+rVV10 single point with density of states (8 atoms, 80 k-points, 640-point k-mesh for the density of states): 15 s on 16 vCPUs (AMD EPYC).", "r²SCAN+rVV10+SOC single point with density of states (8 atoms, 80 k-points, 640-point k-mesh for the density of states): 62 s on 16 vCPUs (AMD EPYC).", "Together these used 67 vCPU-minutes."]}}